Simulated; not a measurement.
{"formula": "Ba2PbAmO6", "space_group": "P-1", "property": "relaxed structure and formation energy", "method": {"name": "r²SCAN", "program": "dft", "known_error": "On compounds of Pa to Cm in our tests, with or without rVV10, it missed over 50 measured formation enthalpies by 0.07 to 0.08 eV per atom and 147 volumes by 2.2% on average."}, "notes": ["DFT took every step of the relaxation. No distortion of lower symmetry was looked for, except any that an order of spins or orbitals brings, so the crystal may be unstable against one.", "The values with spin–orbit coupling rest on a further run, with no atom moved and the spins started along c. All the others leave it out. With Pa to Cm we haven't tested the coupling's effect on the formation energy against measurement, and it can differ much between functionals and between programs.", "The hull is built from a list of measured and predicted phases of these elements, in the same method. Most of those were relaxed by a learned potential and then loosely by DFT, which in a few left the potential's cell as it was.", "In our tests the cohesive energies of Th to Cm missed by up to 1 eV per atom.", "Without spin–orbit coupling, which lowers free atoms of Tl, Pb, Bi and Po, the cohesive energy is too high.", "The density takes Am's mass number as 243.", "A label such as O1 counts that element's sites, in the structure's order.", "The crystal's structure is within 0.1 Å of space group I4/m.", "Nearly all the compounds of Am from which the hull is built are copies of like elements' compounds, so a missing competing phase is likelier than usual.", "A partly filled 5f shell has several states in r²SCAN, and a calculation can end in one that is up to 0.1 eV per atom above the lowest, with another gap and another ranking of the magnetic orders. An order of the 5f electrons can distort a crystal far more here than it really does: in our tests it strained a cubic one by 3.5%. In our tests against measurement, r²SCAN bound trivalent americium too weakly, by about 0.8 eV for each Am atom, and tetravalent by 0.4. So it can make americium divalent where it really isn't.", "The moments on americium are the spins alone, without the orbital moment, which opposes the spin and is usually as large or larger. The real moments on americium, and their order, may be quite different, or they may vanish.", "Americium has no stable isotope, so this crystal is radioactive.", "r²SCAN can choose the wrong magnetic order, or give one to a crystal that really has none."], "values": {"formation_energy_eV_per_atom": -2.51, "energy_above_hull_meV_per_atom": 0, "cohesive_energy_eV_per_atom": 5.13, "band_gap_eV": 0.34, "gap_is_direct": false, "least_direct_gap_eV": 0.54, "density_g_per_cm3": 8.4, "volume_Å3_per_atom": 16.24, "magnetic_order": "ferromagnetic", "kind_of_order_is_decided_in_this_method": true, "net_moment_μB_per_formula_unit": 5.0, "formation_energy_with_spin_orbit_eV_per_atom": -2.529, "band_gap_with_spin_orbit_eV": 0.31, "dimensions_of_bonding": 3, "is_polar": false, "nearest_neighbours_Å": {"Pb–O": 2.15, "Am–O": 2.17, "Ba–O": 2.78}, "neighbours": {"Ba": "12 O at 2.78 to 3.40 Å [distorted BaO₁₂ cuboctahedron]", "Pb": "6 O (2 at 2.15 and 4 at 2.20 Å) [PbO₆ octahedron]", "Am": "6 O (4 at 2.17 and 2 at 2.24 Å) [AmO₆ octahedron]", "O1": "1 Am at 2.17 Å, 1 Pb at 2.20 Å and 4 Ba (2 at 2.78 to 2.83 and 2 at 3.34 to 3.40 Å)", "O2": "1 Pb at 2.15 Å, 1 Am at 2.24 Å and 4 Ba at 2.99 to 3.09 Å", "O3": "1 Am at 2.17 Å, 1 Pb at 2.20 Å and 4 Ba (1 at 2.80, 1 at 2.81 and 2 at 3.37 Å)"}, "shortest_distances_of_other_pairs_Å": {"Ba–Pb": 3.74, "Ba–Am": 3.75}, "lowest_mixture_of_other_formulas": [{"formula": "BaAmO3", "space_group": "R-3c", "share_of_atoms": 0.5, "formation_energy_eV_per_atom": -3.08, "structure_is_by_analogy": true}, {"formula": "BaPbO3", "space_group": "Imma", "share_of_atoms": 0.5, "formation_energy_eV_per_atom": -1.915, "structure_is_from": "the Materials Project"}], "energy_above_that_mixture_meV_per_atom": -13}, "structure": {"cell": {"a": 6.08, "b": 6.08, "c": 6.139, "alpha": 60.41, "beta": 60.37, "gamma": 89.99}, "sites": [["Ba", "2i", 0.2503, 0.7511, 0.4999], ["Pb", "1a", 0, 0, 0], ["Am", "1e", 0.5, 0.5, 0], ["O", "2i", 0.1999, 0.6962, 0.0096], ["O", "2i", 0.2486, 0.2381, 0.5108], ["O", "2i", 0.3, 0.2055, 0.9982]], "relaxed_in": "r²SCAN", "before_relaxation": {"source": "a guess, made by putting other elements into another crystal's structure, with its cell estimated from like compounds, by learned potentials and a fit to DFT's volumes", "space_group": "R-3", "cell": {"a": 6.106, "c": 14.81}, "sites": [["Ba", "6c", 0, 0, 0.2497], ["Pb", "3a", 0, 0, 0], ["Am", "3b", 0, 0, 0.5], ["O", "18f", 0.0049, 0.4496, 0.7489]]}}, "notes_on_the_results": {"notes": ["The crystal's relaxation began in space group R-3 with 10 atoms in the primitive cell, and didn't keep that symmetry.", "Through its 12 O, Ba shares faces with 6 Ba, 4 Pb and 4 Am, and corners with 12 Ba. Through its 6 O, Pb shares faces with 8 Ba, and corners with 6 Am. Through its 6 O, Am shares faces with 8 Ba, and corners with 6 Pb.", "The formation energy is relative to bcc Ba, fcc Pb, distorted double hcp Am (antiferromagnetic in r²SCAN, unlike the real metal) and O₂ molecules.", "Another structure of this formula, one built by analogy with a form of Ba₂PbCeO₆, in space group R-3, lies 4 meV per atom above the crystal, which counts as a tie, and has nearly the same volume.", "The band gap is indirect, from Γ to a point near k = (−0.04, 0.54, 0.25). Both edges of the gap belong to the majority spin. The least direct gap within one spin lies at a point near k = (−0.02, 0.4, 0.2). r²SCAN puts the filled 5f levels of americium too high and the empty ones too low, so the real gap may be much wider than r²SCAN's, as it was by 1.5 to 2 eV in our tests of three dioxides. Here k is in the reciprocal axes of the conventional cell.", "Spin–orbit coupling changes the gap by at most a third, and on average narrows the direct gaps by under a third of the least one, so the bands are taken not to be inverted by it."]}, "run_times": {"relaxation_and_ground_state": ["r²SCAN single point, 2 runs (10 atoms, spin-polarised): 16 s (4×4×4 k-mesh) and 34 s (6×6×6 k-mesh, light settings) on 4 vCPUs (Intel Xeon).", "r²SCAN single point, 10 runs (spin-polarised): from 5 s (10 atoms, 256 k-points, light settings) to 5.4 min (40 atoms, 60 k-points) on 16 vCPUs, summing to 19 min.", "r²SCAN relaxation, 7 runs (spin-polarised): from 64 s (20 atoms, 108 k-points, 2 steps) to 22 min (20 atoms, 60 k-points, 28 steps) on 16 vCPUs, summing to 65 min.", "r²SCAN single point with band energies, 3 runs (10 atoms, 6×6×6 k-mesh, spin-polarised): from 19 s (bands at 67 k-points) to 1.9 min (bands at 422 k-points) on 16 vCPUs, summing to 2.5 min.", "r²SCAN single point with band energies (10 atoms, 4×4×4 k-mesh, bands at 19 k-points, spin-polarised): 63 s on 4 vCPUs (Intel Xeon).", "r²SCAN+SOC single point with band energies, 2 runs (10 atoms, 4×4×4 k-mesh): 41 s (bands at 19 k-points) and 6.9 min (with a search for the band edges over many further k-points) on 16 vCPUs.", "Together these used 25 vCPU-hours."]}}